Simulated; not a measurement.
{"formula": "CmH2Br", "space_group": "R-3m", "property": "electric field gradients and quadrupole couplings", "method": {"name": "r²SCAN+rVV10", "program": "dft", "known_error": "In our tests on 74 crystals, none a known magnet or with a U, 83 quadrupole couplings lay typically 10% from the measured ones, but small ones can be far off, and in four salts with nearly degenerate d orbitals Fe's Mössbauer splittings were mostly 1.6 to 3 times too large."}, "notes": ["The gradients are for atoms at rest. Vzz is the tensor's principal value of largest size. A coupling is the size of eQVzz/h, for the isotope's tabulated quadrupole moment Q (Stone, IAEA, INDC(NDS)-0833, 2021). A site's number counts its element's sites in the structure's order.", "Spin–orbit coupling is left out, which can move the gradients at and beside Cm. In our tests it moved some heavy elements' by next to nothing, and Bi's in Bi₂Se₃ by over half.", "The gradients are those of the magnetic state, whose order, uneven filling of the orbitals or slight distortion can give a site a gradient or an asymmetry that the structure's symmetry forbids. Where it makes a site's atoms differ, the largest is given. An NQR line leaves out the hyperfine field of that order, which would split it.", "Our tests had no ²H.", "The remaining notes are on the crystal's structure and ground state.", "Nearly all the compounds of Cm from which the hull is built are copies of like elements' compounds, so a missing competing phase is likelier than usual.", "The gap in r²SCAN+rVV10 is typically 20 to 30% too narrow, by our tests.", "r²SCAN+rVV10 can choose the wrong magnetic order, or give one to a crystal that really has none."], "structure": {"cell": {"a": 3.836, "c": 31.094}, "sites": [["Cm", "6c", 0, 0, 0.114], ["H", "6c", 0, 0, 0.187], ["H", "6c", 0, 0, 0.4542], ["Br", "6c", 0, 0, 0.2827]], "relaxed_in": "r²SCAN+rVV10", "starting_structure": "a guess, made by putting other elements into another crystal's structure, with its cell estimated from like compounds, by learned potentials and a fit to DFT's volumes"}, "values": {"sites": {"Cm": {"Vzz_1e21_V_per_m2": null}, "H1": {"Vzz_1e21_V_per_m2": 0.2, "asymmetry": 0.01, "isotope": "2H", "quadrupole_coupling_size_MHz": 0.014, "highest_NQR_line_MHz": 0.01}, "H2": {"Vzz_1e21_V_per_m2": -0.5, "asymmetry": 0.02, "isotope": "2H", "quadrupole_coupling_size_MHz": 0.035, "highest_NQR_line_MHz": 0.026}, "Br": {"Vzz_1e21_V_per_m2": 2.97, "asymmetry": 0.03, "Vzz_axis": "along c (towards a neighbouring H)", "isotope": "79Br", "quadrupole_coupling_size_MHz": 22.2, "highest_NQR_line_MHz": 11.1}}}, "ground_state": {"method": "r²SCAN+rVV10", "program": "dft", "energy_above_hull_meV_per_atom": 0, "magnetic_order": "antiferromagnetic"}, "notes_on_the_results": {"notes": ["In 10²¹ V/m², Vzz comes out as +13.5 (asymmetry 0.03) at Cm. That isn't given as a value, since the f shell may be partly filled, and this calculation can't be relied on for which of its orbitals are filled.", "By Löwdin's projections, Br's p orbital along the axis of Vzz holds 1.74 electrons, and the two across it 1.76 each on average. These counts move charge from anions to cations, so they compare only between sites with like neighbours, and to about 0.03 electron. In our tests an imbalance of under 0.2 electron followed the gradient poorly."]}, "run_times": {"this_property": ["r²SCAN+rVV10 single point with electric field gradients (16 atoms, 196 k-points, spin-polarised): 35 s on 16 vCPUs (Intel Xeon).", "r²SCAN+rVV10 single point (16 atoms, 196 k-points, spin-polarised): 16 s on 16 vCPUs (Intel Xeon).", "Together these used 14 vCPU-minutes."]}}